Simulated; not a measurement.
{"formula": "Tl2AgPbBr6", "space_group": "P2_1/c", "property": "Bader charges", "method": {"name": "r²SCAN+rVV10, with Bader's analysis of the density", "program": "our DFT code", "known_error": "In our tests on over 100 crystals, our DFT code's and VASP's mean charges of an element differed by 0.01 e in the median, and by about 0.3 e at most, in perchlorates, where our DFT code's match a calculation with all the electrons."}, "notes": ["A Bader charge is not an oxidation state: in a salt it's usually smaller, and in an alloy it also counts how the atoms share the space.", "Our own script averages the atoms' charges, and gives any maximum of the density on a bond between two like atoms of a non-metal or metalloid to those atoms.", "Electrons between the atoms, as in an electride, count as an atom's unless the density has a maximum there.", "The values leave out spin–orbit coupling."], "caution": "The crystal's structure or ground state is in some doubt; see the notes after the results.", "values": {"mean_charges_e": {"Tl": 0.71, "Ag": 0.62, "Pb": 1.22, "Br": -0.54}, "mean_basin_volumes_Å3": {"Tl": 31.2, "Ag": 18.1, "Pb": 22.6, "Br": 35.3}}, "structure": {"cell": {"a": 7.218, "b": 8.053, "c": 12.978, "beta": 123.42}, "sites": [["Tl", "4e", 0.2061, 0.0938, 0.7491], ["Ag", "2a", 0, 0, 0], ["Pb", "2d", 0.5, 0, 0.5], ["Br", "4e", 0.1227, 0.1957, 0.4537], ["Br", "4e", 0.276, 0.6831, 0.4566], ["Br", "4e", 0.3402, 0.0142, 0.2413]], "relaxed_in": "r²SCAN+rVV10", "starting_structure": "a calculated one from the Alexandria database"}, "ground_state": {"method": "r²SCAN+rVV10", "program": "our DFT code", "energy_above_hull_meV_per_atom": 41, "magnetic_order": "none"}, "notes_on_the_results": {"notes": ["The remaining notes are on the crystal's structure and ground state.", "In our runs, under 1% of the halogen-rich crystals that began from a measured structure were metals without moments. So the real crystal may distort, split its valences or take moments, and have a gap, though HSE06 seldom opened one in such a metal's own structure."]}, "run_times": {"this_property": ["Our DFT code, r²SCAN+rVV10 single point with Bader charges (20 atoms, 150 k-points): 48 s on 16 vCPUs (Intel Xeon)."]}}